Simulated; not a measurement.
{"formula": "Zr7O8N4", "space_group": "P1", "property": "elastic stiffness", "method": {"name": "r²SCAN, from the stresses under strains of about 1% with the atoms relaxed, at 0 K", "program": "dft", "known_error": "In our tests of r²SCAN on semiconductors and insulators without moments, the bulk modulus was typically 6% from the measured one (167 crystals), and the shear modulus 4%, mostly too high (57)."}, "notes": ["The constants are the independent ones, in Voigt's notation, with x along a and y in the plane of a and b.", "The first three moduli are a polycrystal's, as Hill's means of Reuss's and Voigt's bounds, and they give the sound speeds and the Debye temperature. The hydrostatic bulk modulus is a single crystal's, in the limit of zero pressure. The minimum conductivity is Cahill's estimate of what vibrations alone would carry in the same solid fully disordered, at high temperature, and isn't the crystal's.", "An elastically stable crystal can still have unstable vibrations.", "The remaining notes are on the crystal's structure and ground state.", "The gap in r²SCAN is typically 20 to 30% too narrow, by our tests."], "values": {"bulk_modulus_GPa": 216, "shear_modulus_GPa": 88.7, "young_modulus_GPa": 234, "poisson_ratio": 0.32, "elastically_stable": true, "elastic_constants_GPa": {"C11": 321, "C12": 167, "C13": 167, "C22": 324, "C23": 155, "C33": 318, "C44": 94.3, "C55": 105, "C66": 103, "C14": -10.5, "C15": 11.4, "C16": -10.3, "C24": -12.2, "C25": -9.4, "C26": 28.1, "C34": 17.3, "C35": -7.6, "C36": -16.5, "C45": -11.6, "C46": -3.6, "C56": 2.0}, "density_g_per_cm3": 5.87, "hydrostatic_bulk_modulus_GPa": 216, "bulk_modulus_bounds_GPa": [216, 216], "shear_modulus_bounds_GPa": [85.5, 91.9], "universal_anisotropy_index": 0.37, "bulk_over_shear_modulus": 2.43, "young_moduli_along_x_y_z_GPa": [197, 201, 200], "linear_compressibilities_along_x_y_z_per_TPa": [1.46, 1.57, 1.61], "longitudinal_sound_speed_km_per_s": 7.54, "transverse_sound_speed_km_per_s": 3.89, "mean_sound_speed_km_per_s": 4.35, "debye_temperature_K": 562, "minimum_lattice_thermal_conductivity_W_per_m_K": 1.6}, "structure": {"cell": {"a": 6.204, "b": 6.232, "c": 6.304, "alpha": 99.74, "beta": 99.26, "gamma": 99.22}, "sites": [["Zr", "1a", 0, 0, 0], ["Zr", "1a", 0.091, 0.5736, 0.2775], ["Zr", "1a", 0.3048, 0.1652, 0.5509], ["Zr", "1a", 0.3957, 0.7406, 0.7914], ["Zr", "1a", 0.5471, 0.2563, 0.1104], ["Zr", "1a", 0.6861, 0.8813, 0.4191], ["Zr", "1a", 0.8252, 0.4716, 0.7252], ["O", "1a", 0.0135, 0.968, 0.3309], ["O", "1a", 0.1145, 0.4537, 0.5891], ["O", "1a", 0.1179, 0.6809, 0.9884], ["O", "1a", 0.2639, 0.3109, 0.2318], ["O", "1a", 0.508, 0.4422, 0.8396], ["O", "1a", 0.6034, 0.9328, 0.0881], ["O", "1a", 0.7589, 0.5643, 0.2906], ["O", "1a", 0.8632, 0.285, 0.9813], ["N", "1a", 0.2701, 0.0511, 0.8425], ["N", "1a", 0.362, 0.8028, 0.4707], ["N", "1a", 0.628, 0.211, 0.4779], ["N", "1a", 0.766, 0.795, 0.7305]], "relaxed_in": "r²SCAN", "starting_structure": "a calculated one from the Materials Project"}, "ground_state": {"method": "r²SCAN", "program": "dft", "energy_above_hull_meV_per_atom": 15, "magnetic_order": "none"}, "run_times": {"this_property": ["r²SCAN relaxation in a fixed cell for the elastic constants, 13 runs (19 atoms, 96 k-points): from 30 s to 41 s (both of those: 5 steps) on 16 vCPUs (AMD EPYC), summing to 7.4 min."]}}